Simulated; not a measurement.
{"formula": "Fe2HfAl", "space_group": "P4/mmm", "property": "magnetocrystalline anisotropy and orbital moments", "method": {"name": "r²SCAN with spin–orbit coupling, in the projected form, by second variation, summed by tetrahedra, without the spins' canting", "program": "dft", "known_error": "On 20 ferromagnetic metals in our tests, given their measured structures and orders, it had the measured easy direction for 16 and the anisotropy constant within a factor of two for 10, but another order can reverse its sign. r²SCAN has no unique form for spins that can tilt. On 60 random magnets with small cells, in the DFT code but with smearing, older PAW data and coarser k-meshes, the spin–orbit part in its multicollinear form, which we trust less, differed from the projected form's by a median of 21%, and had the other sign for 6."}, "notes": ["With so heavy an element, second variation can be a third off a self-consistent result.", "The anisotropy is for 0 K, and includes the dipolar energy. We haven't tested the orbital moments against measurements.", "The remaining notes are on the crystal's structure and ground state.", "r²SCAN puts the magnetic metals Cr, Fe and Co too low in energy beside many of their compounds, so one that has been made can seem unstable, most of all where that element is among its competing phases.", "r²SCAN can give a metal moments that are too large, or that the real one lacks, and can choose the wrong order."], "structure": {"cell": {"a": 4.297, "c": 3.109}, "sites": [["Fe", "2e", 0, 0.5, 0.5], ["Hf", "1a", 0, 0, 0], ["Al", "1c", 0.5, 0.5, 0]], "relaxed_in": "r²SCAN", "starting_structure": "a calculated one from the Alexandria database"}, "values": {"anisotropy_constant_MJ_per_m3": 2.37, "anisotropy_energy_meV_per_magnetic_atom": 0.42, "easy_axis": "c", "direction_is_clear_of_the_k_point_error": true, "orbital_moments_μB": {"spins along c": {"Fe": 0.071}, "spins along a": {"Fe": 0.043}}}, "ground_state": {"method": "r²SCAN", "program": "dft", "energy_above_hull_meV_per_atom": 152, "magnetic_order": "antiferromagnetic"}, "notes_on_the_results": {"notes": ["In the calculated order, spins are parallel out to 3.04 Å, and opposed in all of the Fe–Fe pairs at 3.11 Å and in none at 4.30 Å. The real crystal's pattern can be another.", "Spin–orbit coupling is added to the collinear state by second variation. In r²SCAN the spin moments within atomic spheres are Fe ±2.11 μB.", "The easy axis is c. Spins at right angles to it, along a, cost 0.42 meV per magnetic atom more, so K = 2.37 MJ/m³, to within about 0.03 from the k-points and how they are summed.", "In meV per magnetic atom, the energy along a less that along c is made of +0.45 from spin–orbit coupling in second variation with smearing, +0.01 from removing the smearing and −0.04 from the dipolar fields between the atoms (without a sample's shape). Half the change in each element's spin–orbit energy is Fe +0.12, Hf +0.31, Al +0.00. That splits what two elements cause together equally between them, and would add up to the first part if second order were exact.", "Orbital moments are means over a site's atoms, projected on orthogonalised (Löwdin) atomic orbitals, in second variation, and positive where parallel to the atom's spin.", "The dipolar part is summed over the spin density of the run without spin–orbit coupling. It leaves out each atom's field on itself, taking an atom to be all the points that lie nearest to it.", "In its projected form, r²SCAN sees the spin density only along the direction that is being tested, so a tilt of the spins away from that direction has no exchange field. Symmetry lets the spins cant when they lie along some of these directions. The projected form leaves out the energy of that canting, which can exceed the whole anisotropy, and reverse its sign.", "The finest k-mesh has 3,456 points. The directions' energies are summed on it by tetrahedra, which have no smearing but converge more slowly with the k-mesh. The density, the spin and orbital moments and the elements' shares have a Gaussian smearing of 0.1 eV. The PAW data and the cutoff, of 561 eV, are the defaults of the DFT code."]}, "run_times": {"this_property": ["r²SCAN single point (8 atoms, 432 k-points, spin-polarised): 18 s on 4 vCPUs (Intel Xeon).", "NumPy and SciPy, dipolar sum over the spin density: 3 s on 4 vCPUs (Intel Xeon).", "r²SCAN single point with force-theorem magnetic anisotropy, continued from the converged state (8 atoms, 432 k-points, 3,456-point k-mesh for the non-self-consistent bands, spin-polarised): 2.8 min on 4 vCPUs (Intel Xeon).", "Together these used 13 vCPU-minutes."]}}